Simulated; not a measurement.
{"material": "amorphous Sn₇₀Zn₃₀ oxide", "nominal_atomic_percent": {"O": 62.96, "Sn": 25.93, "Zn": 11.11}, "how_its_cells_were_made": "The learned potential PET-MAD-S 1.6 cooled 6 melts of about 100 atoms (starting temperature 3200 to 3700 K) at 70 to 81 K/ps, with its pressure corrected to DFT's, to 45% of their starting temperature, and then to 300 K in a few ps. VASP, in r²SCAN+rVV10 without spin, then relaxed each glass's atoms and volume at 0 K. Springs kept the hot anions from pairing. So fast a quench leaves more disorder than a real glass has, and the composition may really crystallise or unmix.", "cell": "Number 3 of 6. One cell's values scatter about the glass's.", "atoms_in_the_cell": {"O": 63, "Sn": 26, "Zn": 11}, "structure": {"method": "A learned potential's quench, last relaxed in r²SCAN+rVV10 by our DFT code.", "cubic_cell_side_angstrom": 10.806, "positions_angstrom": {"O": [[3.9, 5.77, 0.8], [2.19, 4.58, 4.19], [0.32, 3.45, 9.75], [9.83, 8.95, 1.05], [0.21, 2.95, 6.95], [5.46, 1.54, 9.46], [8.21, 2.42, 5.66], [9.39, 3.45, 0.88], [6.51, 3.78, 0.27], [2.75, 1.63, 8.18], [4.53, 0.07, 6.91], [10.57, 7.61, 4.32], [3.42, 3.84, 9.73], [8.33, 0.74, 10.33], [7.99, 8.49, 9.79], [4.26, 7.04, 8.97], [8.99, 5.92, 10.31], [10.65, 7.91, 9.45], [6.44, 2.83, 3.4], [0.17, 1.04, 0.79], [2.89, 0.72, 2.77], [7.84, 9.9, 4.81], [2.16, 7.12, 2.7], [2.56, 9.29, 4.73], [3.26, 0.98, 10.72], [7.4, 9.89, 1.49], [10.09, 6.47, 1.82], [7.12, 6.3, 8.33], [1.31, 6.39, 0.15], [5.66, 8.26, 4.88], [1.71, 9.24, 0.01], [1.86, 5.49, 8.34], [10.36, 10.55, 4.91], [10.44, 0.16, 8.79], [7.66, 4.88, 5.96], [7.28, 0.17, 7.49], [5.29, 9.66, 9.87], [2.76, 9.47, 8.3], [7.97, 4.91, 2.92], [8.68, 1.45, 2.53], [6.51, 6.87, 0.31], [5.68, 1.4, 1.33], [2.11, 1.39, 5.47], [8.28, 7.18, 5.28], [0.42, 8.69, 6.8], [0.96, 9.81, 2.49], [4.4, 2.7, 4.72], [7.78, 7.59, 2.76], [5.57, 0.05, 4.14], [5.3, 5.27, 5.82], [3.12, 7.07, 5.77], [3.89, 3.24, 1.93], [2.69, 3.68, 6.56], [0.31, 1.93, 3.76], [9.93, 5.6, 7.52], [4.43, 6.0, 3.37], [8.39, 3.19, 8.52], [8.6, 8.66, 7.35], [4.88, 8.58, 2.34], [5.6, 2.74, 6.97], [10.22, 4.52, 4.87], [5.78, 8.33, 7.32], [1.14, 4.17, 1.64]], "Sn": [[3.99, 0.14, 8.98], [0.81, 9.39, 8.68], [9.24, 3.92, 6.71], [1.95, 0.11, 1.07], [6.61, 6.66, 6.27], [7.67, 3.24, 1.89], [1.07, 3.22, 5.11], [9.16, 7.08, 8.49], [1.43, 0.04, 4.19], [9.26, 6.09, 3.82], [1.77, 3.48, 8.36], [9.2, 0.04, 1.18], [4.66, 2.75, 0.11], [3.8, 1.93, 6.46], [2.85, 5.03, 2.37], [6.37, 3.51, 5.29], [10.65, 4.97, 0.3], [6.06, 7.86, 9.38], [0.82, 7.97, 1.45], [8.37, 7.54, 0.85], [2.98, 5.86, 9.89], [9.51, 8.86, 5.58], [3.76, 7.89, 3.89], [6.2, 10.06, 6.1], [6.61, 9.23, 3.22], [4.72, 1.64, 3.07]], "Zn": [[9.09, 1.19, 4.49], [8.6, 10.2, 8.68], [6.92, 1.94, 8.13], [0.03, 2.61, 2.01], [3.67, 8.02, 7.35], [6.42, 0.13, 0.04], [7.55, 4.62, 9.63], [1.35, 7.7, 5.44], [3.45, 5.17, 5.57], [9.82, 1.97, 9.58], [5.37, 6.63, 1.78]]}}, "density": {"method": "The volume that VASP's r²SCAN+rVV10 gave after the learned potential's quench.", "known_error": "It was 4% from the measured density (root mean square) in 45 oxide glasses and dense films.", "g_per_cm3": 6.33}, "thermal_conductivity": {"method": "Calculated by the harmonic theory of Allen and Feldman, in r²SCAN+rVV10 without spin, by our plane-wave PAW DFT code. That relaxed the cell's atoms again at its volume, to 0.003 eV/Å, and found its force constants by perturbation theory, at 500 eV and Γ. They were interpolated to 4×4×4 wavevectors, with the long-ranged forces of the Born charges. A mode's diffusivity sums its couplings to the others by the heat flux, and we gave that sum's delta function a Gaussian's standard deviation of 1 meV, which is four spacings of the lower half of the modes. The modes have Bose–Einstein statistics, and the structure is frozen at every temperature. Anharmonicity, the long free paths of sound waves, any electrons' heat and a film's interfaces are left out.", "known_error": "It usually reads low, and it failed its check on films. For about 55 bulk oxide glasses at room temperature, it gave a median 0.8 of the measured value, and 0.65 to 1.1 for eight in ten. About a quarter of those were measured as diffusivities, which we multiplied by our own heat capacities. For 19 oxide and nitride films the median was 0.8 too, but that range was 0.5 to 1.6, and it predicted the changes between one laboratory's films no better than assuming none. In–Zn and In–Ga–Zn oxides read 0.45 to 0.75, and no oxide of Hf or Zr could be checked. Other temperatures are nearly unchecked, and the cold values can be much lower still, as Si₃N₄'s was at 100 K.", "at_300_k_w_per_m_k": 0.802, "along_x_y_and_z_at_300_k_w_per_m_k": [0.838, 0.772, 0.796], "by_temperature_w_per_m_k": {"100 K": 0.448, "150 K": 0.592, "200 K": 0.689, "250 K": 0.756, "300 K": 0.802, "400 K": 0.859, "500 K": 0.89, "600 K": 0.908}}, "dielectric_response": {"method": "Perturbation theory in r²SCAN+rVV10 by our DFT code, on a shifted 2×2×2 mesh, with the ions' part from the harmonic modes at Γ. One soft mode can dominate that part in a cell.", "known_error": "These weren't themselves checked against measurements. In 356 oxide cells both constants were a median 2% above those of a method in VASP, whose static constant erred by about 25% against measured oxides. That one was 1.6 to 1.8 times too high for five of nine films with much La or Zr, and only 0.4 to 0.6 of the four highest measured constants, those of Nb₂O₅, SrTa₂O₆, LaLuO₃ and a bismuth borate.", "electronic_dielectric_constant": 4.23, "static_dielectric_constant": 14.2, "mean_born_charges_e": {"O": -2.07, "Sn": 4.07, "Zn": 2.22}}, "run_times": ["r²SCAN+rVV10 relaxation, perturbation theory with a field and Allen–Feldman sums in our DFT code (100 atoms): 741 s on 16 vCPUs (AMD EPYC)."]}